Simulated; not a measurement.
{"subject": "Segregation of P in place of Mo to the coincidence interface of tetragonal MoSi2(110) with N-terminated TiN(111)", "series": ["Guests in place of Mo at the coincidence interface of tetragonal MoSi2(110) with N-terminated TiN(111), in which the guest changes", "P in place of Mo at the interfaces of MoSi2 (C11b), in which the other material or the faces that meet changes"], "method": "Plane-wave PAW r²SCAN, at a cutoff of 510 eV, with no spin–orbit coupling, zero-point energy or entropy. The periodic cell has 141 sites and one guest for every 0.71 nm² of the interface, 9.0 Å from its images. Its size is fixed, and its second interface, whose atoms are held, is 14.2 Å away across the MoSi2. The learned potential PET-MAD proposed forms at the interface from 47 starts. r²SCAN relaxed 6 of those forms, mostly the likeliest to be lowest. The perfect crystal, in a cell of 81 sites, was searched likewise. Throughout, the perfect crystal included, the guest replaces one Mo atom. It may prefer another sort of site, which isn't compared here. A guest beside a vacancy wasn't tried, and a large one may lie lower there. Nor was it tried on the sites of the TiN or inside that, where it may lie lower. Relaxations ran to 0.015 eV/Å, looser than the program's default, on 6 k-points with a Gaussian smearing of 0.25 eV. Each energy is a single point on 35 k-points, at a smearing of 0.15 eV, with a search for lower electronic states, extrapolated to no smearing. In those the program solves a few k-points and interpolates to the rest, which isn't its default, and the search's trials take a coarser mesh. The other cells' meshes are about as dense. The other methods are such single points on r²SCAN's lowest structures, scaled to their own volume of MoSi2: PBEsol (480 eV, lengths × 0.9978) and RPBE (480 eV, lengths × 1.0101). Neighbours are an element's atoms up to 1.25 times as far as its nearest. A segregation energy is a form's energy less that of the guest's lowest form in the perfect crystal, so a negative one means that the interface binds it. The perfect crystal's lowest form was also relaxed in r²SCAN in a cell of 432 sites. That changes its lowest energy by -0.09 eV in r²SCAN, -0.07 eV in PBEsol and -0.07 eV in RPBE, and the segregation energies count from there. Whether the guest would dissolve or precipitate isn't tested.", "known_errors": "In our tests on 6 cases at interfaces, twice the area moved the lowest segregation energy by 0.04 eV on average (8% of the mean size, and at most 0.11 eV), and the change in the work of separation by 0.07 eV on average (8% of the mean size, and at most 0.18 eV). Harder searches on other potentials found a form over 0.05 eV lower, in the bulk or at the interface, in none of 20 random cases, and on the faces in 4 of 20. None of those tests had a compound wire or SiO2. In MoSi2 and WSi2 a defect's energy can converge slowly with the cell's size. So a weak binding's sign may differ at a lower coverage. ", "lab_check": "Too few measurements could be compared to pass or fail our segregation energies at interfaces. Against the only one, a loosely measured enthalpy at Al's interface with Al₂O₃, r²SCAN bound the guest too weakly, by 57% of the measured size.", "clean_interface": {"method": "r²SCAN", "surface_cells_of_wire_and_partner": [4, 9], "angle_between_their_shortest_lattice_vectors_deg": 0.1, "wire_strain_percent": 0, "partner_principal_strains_percent": [0.9, 0.6], "wire_thickness_A": 14.2, "partner_thickness_A": 9.4, "wire_atoms_in_a_full_layer": 12, "wire_atoms_added_at_the_interface": 6, "wires_outer_layers": [{"atoms": 6, "spacing_from_the_partners_first_layer_A": 0.97}, {"atoms": 12, "spacing_from_the_partners_first_layer_A": 3.25}], "pairs_across_the_interface": {"Mo-N": {"shortest_A": 2.11, "within_2.7_A": {"pairs_per_nm2": 8.5, "mean_A": 2.15}}, "Mo-Ti": {"shortest_A": 2.66, "within_3.77_A": {"pairs_per_nm2": 8.5, "mean_A": 2.81}}, "Si-N": {"shortest_A": 1.81, "within_2.18_A": {"pairs_per_nm2": 16.9, "mean_A": 1.86}}, "Si-Ti": {"shortest_A": 2.41, "within_3.25_A": {"pairs_per_nm2": 14.1, "mean_A": 2.8}}}, "work_of_separation_J_m2": 3.15, "parted_face": "The faces keep the interface's own arrangement or number of atoms, so they aren't both perfect.", "work_of_adhesion_against_a_perfect_face_J_m2": 2.27, "work_of_parting_one_layer_within_the_wire_J_m2": 4.23, "found_by": "learned potentials' searches over translations and the number of the wire's formula units, with the lowest forms relaxed in r²SCAN. The orientation and termination were chosen, and the interface was kept sharp."}, "in_the_perfect_crystal": [{"form": "in place of Mo", "r²SCAN": {"site_without_the_guest": {"neighbours": "10 Si at a mean 2.60 Å and 4 Mo at a mean 3.20 Å", "Voronoi_volume_A3": 13.3}, "guest_off_that_site_A": 0.73, "guest_to_neighbours_A": {"Si": [2.26, 2.26, 2.3, 2.69, 2.69], "Mo": [2.69, 3.33, 3.33]}, "guest_Voronoi_volume_A3": 13.8, "largest_move_of_the_host_A": 0.18, "guest_Bader_charge_e": -1.48}}], "at_the_interface": [{"form": "off its site, 0.2 Å from the plane, with one Mo site left empty 2.0 Å away", "such_places_per_nm2": 2.82, "r²SCAN": {"site_without_the_guest": {"neighbours": "3 N at a mean 2.15 Å, 4 Si at a mean 2.78 Å, 3 Ti at a mean 2.81 Å and 3 Mo at a mean 3.07 Å", "Voronoi_volume_A3": 13.2}, "guest_off_that_site_A": 2.0, "guest_to_neighbours_A": {"N": [1.79], "Si": [2.33, 2.35, 2.65]}, "guest_Voronoi_volume_A3": 13.5, "largest_move_of_the_host_A": 0.41, "guest_Bader_charge_e": -0.19, "segregation_energy_eV": -5.41}}, {"form": "off its site, 0.6 Å from the plane, with one Mo site (the tightest) left empty 2.1 Å away", "such_places_per_nm2": 1.41, "r²SCAN": {"site_without_the_guest": {"neighbours": "9 Si at a mean 2.53 Å and 2 Mo at a mean 3.11 Å", "Voronoi_volume_A3": 12.8}, "guest_off_that_site_A": 2.07, "guest_to_neighbours_A": {"Si": [2.22, 2.22, 2.32], "N": [2.32], "Mo": [2.5]}, "guest_Voronoi_volume_A3": 15.5, "largest_move_of_the_host_A": 0.92, "guest_Bader_charge_e": -1.33, "segregation_energy_eV": -2.81}}, {"form": "in place of Mo, 1.7 Å from the plane (the roomiest site)", "such_places_per_nm2": 1.41, "r²SCAN": {"site_without_the_guest": {"neighbours": "9 Si at a mean 2.62 Å, 4 Mo at a mean 3.24 Å and 3 N at a mean 3.66 Å", "Voronoi_volume_A3": 14.1}, "guest_off_that_site_A": 0.73, "guest_to_neighbours_A": {"Si": [2.15, 2.25, 2.31]}, "guest_Voronoi_volume_A3": 15.3, "largest_move_of_the_host_A": 0.3, "guest_Bader_charge_e": -1.62, "segregation_energy_eV": -2.15}}], "lowest_form": {"segregation_energy_eV": {"r²SCAN": -5.41, "PBEsol": -4.68, "RPBE": -4.69}, "agreement": "The methods agree on the sign. In r²SCAN, PBEsol and RPBE the interface binds the guest. They span 0.73 eV, or 13% of the largest."}, "cohesion": {"method": "The cell is parted between its two materials by 13 Å of vacuum, with a dipole correction, and relaxed. The change in the work of separation is the guest's energy on the faces less that in its lowest form at the interface (Rice and Wang's measure), so a positive one strengthens it and a negative one embrittles it. This is ideal brittle parting, with no plasticity, and it matters only as far as the guest gathers there. r²SCAN relaxed 3 of the potential's forms on the faces. The two materials stay joined at the cell's second interface.", "lab_check": "This sort missed its lab check, of the sign of a guest's effect on adhesion. With the guest in the lowest form that counted on either face, r²SCAN (in some cases r²SCAN+rVV10) had the right sign in 12 of 13 cases where it lowers a measured adhesion, and in 6 of 11 where it raises one (3 of 11 before we found values on oxides' faces unsound, and stopped counting them). With the guest kept on the wire's face those were 9 of 13 and 9 of 11. Most of the measurements are loose, and a bare face can be far more reactive than a real one.", "doubts": ["Some of these results are doubtful; see the notes after them."], "with_the_guest_on_the_face_of_the_wire": {"form": "0.7 Å beneath the outermost plane of the face of MoSi2, though open to the vacuum, with one Mo site left empty 2.3 Å away", "r²SCAN": {"site_without_the_guest": {"neighbours": "4 Si at a mean 2.49 Å and 3 Mo at a mean 2.89 Å"}, "guest_off_that_site_A": 2.31, "guest_to_neighbours_A": {"Si": [2.27, 2.34], "Mo": [2.48, 2.83, 2.97]}, "largest_move_of_the_host_A": 1.25, "guest_Bader_charge_e": -1.05, "change_in_work_function_eV": -0.21, "segregation_energy_eV": -8.3}, "change_in_work_of_separation_eV_per_guest": {"r²SCAN": -2.89, "PBEsol": -3.37, "RPBE": -2.9}, "at_this_coverage": {"r²SCAN": {"J_m2": -0.65, "percent_of_the_clean_work": -20.8}}, "agreement": "The methods agree on the sign. In r²SCAN, PBEsol and RPBE it lowers the work of this parting, which may not be the easiest. They span 0.48 eV, or 14% of the largest."}, "with_the_guest_on_the_face_of_the_other_material": "No form there counted, so there's no value, though that parting may be the easier one.", "notes_on_the_results": {"doubts": ["The host's moves on the faces count from a stored cell, which moves by up to 1.1 Å with no guest.", "In r²SCAN, PBEsol and RPBE, on the faces, the cell without the guest is magnetic, and the guest can change its moments.", "So its faces are metastable, and the value of a guest that disturbs them is unsure by up to about 0.3 eV."]}}, "structure": {"about": "The lowest form at the interface, relaxed in r²SCAN, in Å, from the guest outwards. The interface is normal to z.", "cell": [[9.035, 0.0, 0.0], [4.496, 7.837, 0.0], [1.022, 0.592, 23.645]], "atoms": "P 0.00 0.00 0.00; N -0.60 0.86 1.45; Si 1.40 0.10 -1.86; Si -0.99 -1.42 -1.60; Mo -1.02 1.34 -1.81; Mo 2.34 -0.76 0.36; Si -1.91 1.76 0.54; N 1.14 -2.03 1.59; Ti 1.21 -0.09 2.65; N -2.03 -1.87 1.63; N 2.78 0.97 1.52; Ti -1.95 -0.17 2.71; Si 1.32 2.66 -1.77; Mo 1.32 -2.71 -1.80; Si -3.23 -0.05 -1.80; Si 1.15 -3.50 0.55; Ti -0.47 -2.62 2.66; Ti -0.28 2.67 2.67; N -3.40 1.03 1.35; N -0.38 -0.93 3.86; Mo 0.17 -0.65 -3.99; N 1.11 3.62 1.61; N -2.03 3.36 1.40; Mo 3.58 1.32 -1.84; Si 3.64 -1.39 -1.70; Si -3.33 -2.67 0.58; N 1.13 1.70 3.85; Si -0.99 -3.96 -1.79; Si 4.10 1.72 0.54; Si 0.15 1.97 -4.04; Ti 2.56 2.61 2.65; Mo -3.20 -2.64 -1.87; Si -2.09 0.65 -4.02; N -1.88 1.69 3.90; Ti 2.75 -2.66 2.66; N 2.64 -0.92 3.87; Si 2.44 0.65 -4.08; Ti 4.16 -0.12 2.64; Si -2.09 -1.96 -4.04; Si 2.43 -1.97 -4.00; Ti -0.40 0.81 5.07; Si 0.18 -3.27 -4.02; Ti -3.40 -2.65 3.00; N -3.39 -0.88 3.99; N -4.79 -1.84 1.52; N 1.14 -3.54 3.94; Ti 1.12 -1.82 5.09; N 4.29 3.37 1.37; Mo -2.11 3.26 -4.07; N -1.84 -3.55 3.97; Mo 2.41 3.26 -4.07; Ti 2.65 0.85 5.08; Ti -1.87 -1.79 5.19; N 4.14 1.69 3.93; Mo -4.36 -0.66 -4.05; Ti -3.39 0.81 5.15; Ti 1.12 3.43 5.17; Si 1.26 -0.02 -6.30; N 1.13 -0.06 6.33; Ti -1.86 3.43 5.14; Si 4.66 1.94 -4.05; Si -0.95 -1.30 -6.30; Mo -0.97 1.30 -6.30; Si 5.79 2.61 -1.88; N -1.85 -0.05 6.36; Si -4.34 -3.27 -4.05; Ti 5.63 2.56 2.87; N -0.37 2.53 6.34; N -0.35 -2.65 6.37; Mo 1.29 -2.61 -6.30; Si 1.29 2.62 -6.31; Si -5.45 -3.95 -1.80; Si -3.24 -0.01 -6.30; N -4.92 -3.56 3.98; Ti -4.90 -1.78 5.14; N 2.63 2.54 6.35; Si 3.56 -1.30 -6.30; Mo 3.54 1.30 -6.31; N 2.63 -2.66 6.35; Ti 4.12 3.44 5.16; Si -0.97 -3.92 -6.30; Mo -3.22 -2.61 -6.30; N 4.13 -0.04 6.35; Ti -0.36 -0.93 7.61; N -3.38 -2.66 6.41; Ti 1.13 1.67 7.56; Ti -1.91 1.69 7.59; Ti 2.64 -0.93 7.56; Ti -3.37 -0.91 7.66; Ti 1.15 -3.58 7.59; Mo 0.15 -0.65 -8.58; Ti -1.84 -3.55 7.66; Si 0.13 1.94 -8.57; N -0.36 0.82 8.78; Ti 4.15 1.68 7.61; Si -2.09 0.66 -8.58; N 5.64 2.55 6.38; Si 2.40 0.65 -8.56; Si 5.80 2.62 -6.30; Si -2.11 -1.96 -8.55; N 1.16 -1.80 8.78; N -1.78 -1.75 8.72; Si 2.39 -1.96 -8.57; N 2.64 0.81 8.72; Si 0.17 -3.25 -8.58; Si -5.49 -3.92 -6.30; N -3.37 0.80 8.63; N 1.13 3.30 8.63; Mo -2.12 3.26 -8.55; N -1.85 3.44 8.62; Mo 2.39 3.27 -8.55; Mo -4.37 -0.66 -8.55; Ti -4.89 -3.55 7.66; Si 4.63 1.95 -8.56; Si -4.34 -3.25 -8.55; N -4.99 -1.74 8.63; N 4.14 3.44 8.63; Mo 1.17 -0.04 10.26; Si -1.08 1.23 10.44; Si -1.21 -1.42 10.45; Si 1.17 2.75 10.37; Si 1.15 -2.63 10.44; Mo -0.99 1.30 -10.85; Si -0.96 -1.28 -10.88; Si 1.23 -0.02 -10.93; Si 3.35 1.22 10.41; Si 3.59 -1.43 10.37; Mo -3.36 0.02 10.66; Si 1.28 2.60 -10.82; Mo 1.27 -2.60 -10.85; Si -3.25 0.00 -10.82; Mo -1.16 3.84 10.67; Mo 3.50 1.30 -10.78; Mo -3.22 -2.59 -10.78; Si -0.99 -3.91 -10.82; Si -3.24 2.63 -10.77; Si -3.40 -2.69 10.88; Mo 3.47 3.83 10.66; Si -5.51 -1.27 -10.82; Si 5.69 2.58 10.81; Si -5.53 -3.93 -10.73"}, "run_times": ["relaxations with the learned potential PET-MAD, which propose the guest's sites, 3 runs (81 to 141 atoms): 71 to 314 s each on 16 vCPUs (AMD EPYC, Intel Xeon).", "r²SCAN relaxation, 15 runs (81 to 141 atoms): 45 to 2,437 s each on 8 vCPUs (AMD EPYC, Intel Xeon).", "r²SCAN single point, with a search for lower electronic states, in the DFT code, 4 runs (81 atoms): 231 to 382 s each on 8 vCPUs (AMD EPYC).", "PBEsol stresses of the perfect crystal, for its lattice, in the DFT code (3 atoms): 20 s on 16 vCPUs (AMD EPYC).", "PBEsol single point, with a search for lower electronic states, in the DFT code, 4 runs (81 atoms): 78 to 535 s each on 8 vCPUs (AMD EPYC, Intel Xeon).", "RPBE stresses of the perfect crystal, for its lattice, in the DFT code (3 atoms): 19 s on 16 vCPUs (AMD EPYC).", "RPBE single point, with a search for lower electronic states, in the DFT code, 4 runs (81 atoms): 99 to 211 s each on 8 vCPUs (AMD EPYC, Intel Xeon).", "r²SCAN single point, with a search for lower electronic states, in the DFT code, 4 runs (141 atoms): 1,029 to 1,673 s each on 16 vCPUs (AMD EPYC, Intel Xeon).", "PBEsol single point, with a search for lower electronic states, in the DFT code (141 atoms): 222 s on 16 vCPUs (AMD EPYC).", "PBEsol single point, with a search for lower electronic states, in the DFT code, 2 runs (141 atoms): 29 to 33 s each on one H200.", "RPBE single point, with a search for lower electronic states, in the DFT code (141 atoms): 1,421 s on 16 vCPUs (Intel Xeon).", "RPBE single point, with a search for lower electronic states, in the DFT code, 2 runs (141 atoms): 32 to 33 s each on one H200.", "r²SCAN relaxation (141 atoms): 34 s on one H200.", "r²SCAN relaxation, 3 runs (141 atoms): 1,567 to 2,453 s each on 16 vCPUs (Intel Xeon, Intel Xeon 6975P-C).", "r²SCAN single point, with a search for lower electronic states, in the DFT code (141 atoms): 35 s on one H200.", "r²SCAN relaxation, 3 runs (141 to 432 atoms): 14 to 165 s each on one H100.", "r²SCAN single point, with a search for lower electronic states, in the DFT code, 3 runs (141 to 432 atoms): 66 to 69 s each on one H100.", "PBEsol single point, with a search for lower electronic states, in the DFT code, 3 runs (141 to 432 atoms): 20 to 35 s each on one H100.", "RPBE single point, with a search for lower electronic states, in the DFT code, 3 runs (141 to 432 atoms): 19 to 40 s each on one H100.", "rev-vdW-DF2 stresses of the perfect crystal, for its lattice, in the DFT code (3 atoms): 36 s on 16 vCPUs (Intel Xeon).", "rev-vdW-DF2 single point, with a search for lower electronic states, in the DFT code, 2 runs (81 atoms): 89 to 112 s each on 8 vCPUs (AMD EPYC).", "rev-vdW-DF2 single point, with a search for lower electronic states, in the DFT code, 2 runs (432 atoms): 25 to 34 s each on one H100."]}